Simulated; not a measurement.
{"material": "amorphous Hf₅₇Al₂₆Ti₁₇ oxide", "family": "amorphous high-κ oxides", "design": {"base": "Hf", "second": "Ti", "second_percent": 17, "third": "Al", "third_percent": 26, "fourth": null, "fourth_percent": 0, "nitrogen": 0}, "nominal_atomic_percent": {"Al": 9.06, "Hf": 19.86, "O": 65.16, "Ti": 5.92}, "method": "One cell of this glass, which learned potentials quenched from the melt and DFT then relaxed. One cell's values scatter about the glass's. Springs kept the hot anions from pairing. So fast a quench leaves more disorder than a real glass has, and the composition may really crystallise or unmix. VASP then calculated the cells in r²SCAN+rVV10 at one k-point, without spin. A cell counts as relaxed if no force is over 0.15 eV/Å. A learned potential proposes how the ions follow a strain or a field, and directions in which it slides are pinned. That can leave one cell's modulus a fifth too high. The moduli are Voigt's averages, an upper bound. Neighbours are counted within 1.32 times the cation's usual distance to its three nearest anions, and their means are over the cations. The mean bond length averages each kind of bond's median. The formation energy is from the elements' crystals and molecules, whose runs had their own cutoff and k-meshes, with no correction. The electrons' responses are plain r²SCAN's. The spectrum is of independent electrons on a finer mesh, with the empty bands raised by HSE06's shift. Tauc's line is fitted where α is 30,000 to 200,000 per cm, and no gap is given where it ends well below the cells' lowest transitions. The index is at 633 nm, from ε∞ in a finite field, with that spectrum's dispersion.", "check_against_measurements": {"summary": "Against measurements on dense films and bulk glasses of oxides and oxynitrides, this method's mean error, and its root-mean-square error in a change, were: density 1% low and 5% (45 cases); Young's modulus 18% low and 21% (29 cases); index 1% high and 3% (34 cases); dielectric constant κ 3% low and 37% (76 cases); Tauc gap 13% low and 23% (31 cases, and 1 with no value). Over amorphous materials of all sorts, they were 1% high and 2% for 50 bond lengths, and 1% high and 13% for 53 coordination numbers. No formation energy or thermal conductivity was compared.", "properties": {"density": {"bar": "met", "least_change_taken_as_resolved": "12%"}, "Young's modulus": {"bar": "missed, with an error in a change of 21% (23% among films), against a bar of 11% and 64% for predicting no change", "least_change_taken_as_resolved": "26%"}, "refractive index": {"bar": "missed, with an error in a change of 4.1% among films, against a bar of 3.5% and 19% for predicting no change", "least_change_taken_as_resolved": "7%"}, "dielectric constant κ": {"bar": "missed, with an error in a change of 37% (45% among films), against a bar of 15% and 90% for predicting no change", "least_change_taken_as_resolved": "57%"}, "Tauc gap": {"bar": "missed, with an error in a change of 23%, against a bar of 9% and 39% for predicting no change", "least_change_taken_as_resolved": "26%"}, "mean bond length": {"bar": "missed, with an error in a change of 2.7% among films, against a bar of 2% and 22% for predicting no change", "least_change_taken_as_resolved": "4%"}, "mean coordination number": {"bar": "missed, with an error in a change of 13% (15% among films), against a bar of 10% and 69% for predicting no change", "least_change_taken_as_resolved": "17%"}}}, "atoms_in_the_cell": {"Al": 10, "Hf": 20, "O": 67, "Ti": 6}, "density_g_per_cm3": 7.458, "youngs_modulus_gpa": 158.429, "mean_coordination": 5.944, "mean_bond_length_angstrom": 2.021, "formation_energy_ev_per_atom": -3.522, "static_dielectric_constant": 18.88, "refractive_index": 2.086, "tauc_gap_ev": 4.489, "bulk_modulus_gpa": 142.784, "shear_modulus_gpa": 60.236, "electronic_dielectric_constant": 4.216, "hse06_gap_between_levels_at_gamma_ev": 4.457, "failures": [], "structure_from_the_learned_potential": {"cubic_cell_side_angstrom": 10.506, "positions_angstrom": {"Al": [[7.748, 2.329, 6.18], [2.153, 0.382, 6.876], [5.41, 2.71, 4.924], [9.464, 1.701, 0.149], [0.36, 7.561, 1.927], [8.722, 5.586, 0.774], [8.734, 7.167, 4.097], [10.074, 1.416, 6.971], [2.568, 3.612, 6.649], [4.866, 1.917, 8.0]], "Hf": [[1.561, 2.387, 9.5], [10.481, 4.725, 5.592], [3.774, 7.226, 1.95], [5.982, 5.037, 7.305], [6.088, 6.982, 9.969], [7.116, 8.144, 6.587], [9.134, 8.66, 9.973], [3.364, 4.684, 3.906], [0.04, 8.383, 6.938], [4.868, 10.263, 5.702], [6.24, 9.169, 2.836], [9.369, 10.123, 4.049], [1.695, 1.198, 4.031], [8.881, 2.854, 3.5], [4.076, 4.256, 9.958], [4.184, 1.934, 2.153], [4.766, 9.859, 10.393], [0.7, 5.726, 8.625], [6.576, 5.393, 3.867], [1.071, 4.101, 1.732]], "O": [[8.097, 7.198, 0.406], [5.936, 1.83, 6.438], [7.777, 4.732, 2.226], [8.196, 1.185, 4.783], [2.755, 10.277, 5.222], [6.368, 6.263, 5.713], [1.352, 7.819, 5.447], [3.867, 0.602, 7.321], [6.411, 9.258, 4.853], [8.842, 8.338, 5.451], [0.003, 10.455, 6.019], [7.762, 3.964, 7.374], [7.214, 4.849, 10.301], [10.002, 2.739, 9.234], [4.697, 1.248, 4.182], [5.278, 0.249, 1.647], [3.203, 2.968, 8.297], [5.693, 0.854, 9.228], [4.744, 5.759, 8.648], [9.775, 8.049, 3.133], [2.996, 0.496, 10.058], [2.029, 4.851, 5.364], [5.523, 8.157, 1.172], [1.911, 7.578, 2.714], [2.401, 6.496, 7.917], [0.093, 7.701, 8.929], [9.734, 3.072, 1.382], [6.327, 9.832, 7.258], [1.897, 9.228, 7.631], [7.775, 2.375, 10.206], [8.888, 0.143, 9.979], [2.047, 2.083, 5.84], [0.142, 4.08, 3.589], [4.116, 8.711, 3.432], [8.774, 5.523, 4.625], [6.975, 6.749, 8.105], [1.001, 1.178, 7.983], [4.698, 6.135, 3.519], [8.019, 9.923, 2.611], [8.674, 8.964, 7.907], [2.776, 2.884, 0.714], [1.681, 4.545, 10.032], [2.499, 2.927, 3.195], [7.161, 7.242, 3.284], [10.203, 6.302, 6.837], [5.061, 3.613, 3.347], [0.921, 9.815, 3.589], [2.599, 5.343, 2.189], [4.569, 8.265, 9.119], [10.293, 1.406, 3.413], [8.386, 1.311, 7.554], [5.192, 3.07, 0.737], [9.629, 2.877, 5.884], [4.643, 5.876, 0.579], [7.071, 3.505, 4.853], [9.466, 5.208, 9.605], [4.373, 3.953, 5.907], [5.525, 3.446, 8.628], [2.637, 0.569, 2.274], [3.07, 8.776, 0.707], [6.875, 9.123, 9.804], [0.287, 8.904, 0.756], [7.373, 2.151, 2.354], [4.301, 8.332, 6.306], [0.979, 4.069, 7.439], [0.65, 1.121, 0.379], [10.412, 5.9, 1.432]], "Ti": [[2.259, 8.685, 4.217], [3.313, 8.012, 7.767], [1.85, 10.206, 0.804], [7.318, 0.1, 8.686], [8.409, 3.784, 9.075], [6.963, 3.303, 1.088]]}}, "structure_relaxed_by_dft": {"cubic_cell_side_angstrom": 10.499, "positions_angstrom": {"Al": [[7.742, 2.328, 6.17], [2.149, 0.372, 6.873], [5.41, 2.711, 4.91], [9.459, 1.699, 0.153], [0.352, 7.554, 1.93], [8.714, 5.584, 0.768], [8.72, 7.161, 4.098], [10.071, 1.414, 6.961], [2.563, 3.606, 6.65], [4.866, 1.916, 7.992]], "Hf": [[1.563, 2.38, 9.489], [10.475, 4.721, 5.593], [3.776, 7.215, 1.952], [5.976, 5.042, 7.301], [6.086, 6.967, 9.966], [7.089, 8.142, 6.579], [9.123, 8.663, 9.968], [3.362, 4.682, 3.921], [0.036, 8.37, 6.935], [4.858, 10.262, 5.695], [6.249, 9.174, 2.825], [9.368, 10.105, 4.048], [1.697, 1.197, 4.035], [8.886, 2.852, 3.491], [4.061, 4.262, 9.947], [4.18, 1.934, 2.145], [4.77, 9.854, 10.386], [0.701, 5.732, 8.626], [6.57, 5.392, 3.859], [1.082, 4.099, 1.736]], "O": [[8.091, 7.193, 0.393], [5.929, 1.835, 6.426], [7.78, 4.737, 2.211], [8.191, 1.183, 4.78], [2.753, 10.257, 5.223], [6.373, 6.259, 5.702], [1.338, 7.812, 5.432], [3.864, 0.597, 7.318], [6.413, 9.272, 4.84], [8.825, 8.33, 5.454], [0.004, 10.442, 6.008], [7.761, 3.962, 7.358], [7.195, 4.857, 10.283], [9.998, 2.734, 9.236], [4.674, 1.255, 4.18], [5.274, 0.252, 1.646], [3.209, 2.958, 8.286], [5.69, 0.858, 9.221], [4.731, 5.759, 8.643], [9.77, 8.048, 3.145], [3.0, 0.499, 10.06], [2.027, 4.856, 5.381], [5.522, 8.157, 1.164], [1.906, 7.561, 2.708], [2.401, 6.488, 7.91], [0.098, 7.699, 8.927], [9.74, 3.055, 1.397], [6.316, 9.839, 7.247], [1.902, 9.208, 7.612], [7.775, 2.387, 10.214], [8.872, 0.151, 9.974], [2.041, 2.072, 5.851], [0.151, 4.084, 3.594], [4.114, 8.707, 3.432], [8.772, 5.514, 4.617], [6.961, 6.745, 8.098], [0.995, 1.156, 7.984], [4.686, 6.143, 3.532], [8.028, 9.929, 2.59], [8.66, 8.959, 7.904], [2.759, 2.876, 0.72], [1.708, 4.549, 10.016], [2.499, 2.926, 3.206], [7.155, 7.242, 3.272], [10.199, 6.298, 6.843], [5.063, 3.621, 3.341], [0.927, 9.809, 3.57], [2.605, 5.334, 2.19], [4.567, 8.257, 9.121], [10.289, 1.401, 3.423], [8.383, 1.313, 7.55], [5.175, 3.07, 0.731], [9.623, 2.875, 5.881], [4.639, 5.873, 0.584], [7.071, 3.502, 4.839], [9.461, 5.186, 9.605], [4.368, 3.949, 5.895], [5.526, 3.449, 8.618], [2.638, 0.57, 2.279], [3.073, 8.776, 0.713], [6.868, 9.118, 9.793], [0.28, 8.892, 0.757], [7.355, 2.166, 2.357], [4.346, 8.311, 6.318], [0.975, 4.057, 7.451], [0.649, 1.109, 0.372], [10.407, 5.898, 1.421]], "Ti": [[2.255, 8.672, 4.2], [3.324, 8.0, 7.766], [1.849, 10.198, 0.814], [7.312, 0.092, 8.672], [8.4, 3.773, 9.062], [6.942, 3.311, 1.083]]}}, "run_times": ["melt and quench on the learned potential PET-MAD-S 1.6 (with VASP's single points, to correct its pressure), 6 runs (98 to 103 atoms): 5,550 to 8,080 s each on 4 vCPUs (AMD EPYC).", "r²SCAN+rVV10 relaxation in VASP, 6 runs (98 to 103 atoms): 341 to 2,100 s each on 16 vCPUs (AMD EPYC, Intel Xeon).", "r²SCAN response to a field in VASP, 4 runs (98 to 103 atoms): 1,607 to 1,935 s each on 16 vCPUs (AMD EPYC).", "r²SCAN+rVV10 force constants in VASP, 4 runs (98 to 103 atoms): 748 to 1,114 s each on 16 vCPUs (AMD EPYC, Intel Xeon).", "r²SCAN+rVV10 elastic constants in VASP, with no result: 1,055 s on 16 vCPUs (Intel Xeon).", "HSE06 levels in VASP, 4 runs (98 to 103 atoms): 191 to 305 s each on 16 vCPUs (AMD EPYC, Intel Xeon).", "r²SCAN optical spectrum in VASP, 4 runs (98 to 103 atoms): 496 to 834 s each on 16 vCPUs (AMD EPYC, Intel Xeon).", "r²SCAN+rVV10 elastic constants in VASP, 5 runs (98 to 103 atoms): 1,037 to 1,550 s each on 16 vCPUs (AMD EPYC, Intel Xeon)."]}